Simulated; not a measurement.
{"formula": "Tl2Zn(SeO4)2·6H2O", "space_group": "P2_1/c", "property": "band gap under pressure", "method": {"name": "r²SCAN, from cells of slightly less and more volume with the shape and atoms relaxed, at 0 K", "program": "dft", "known_error": "In our tests of r²SCAN on nine mostly stiff crystals without moments, the gap's dE/d ln V was on average 1.0 eV from the measured one and its dE/dP 7 meV per GPa, though a soft crystal's error per GPa can be many times that."}, "notes": ["The slopes leave out spin–orbit coupling, which can change them.", "The remaining notes are on the crystal's structure and ground state.", "The gap in r²SCAN is typically 20 to 30% too narrow, by our tests.", "With spin–orbit coupling a gap in r²SCAN is usually too narrow, so it needn't be nearer the real one than the gap without."], "caution": "The crystal's structure or ground state is in some doubt; see the notes after the results.", "structure": {"cell": {"a": 6.32, "b": 12.525, "c": 9.294, "beta": 105.17}, "sites": [["Tl", "4e", 0.3483, 0.1557, 0.6384], ["Zn", "2a", 0, 0, 0], ["H", "4e", 0.0051, 0.1859, 0.8573], ["H", "4e", 0.0669, 0.5966, 0.7649], ["H", "4e", 0.0984, 0.1235, 0.2467], ["H", "4e", 0.3183, 0.0866, 0.2105], ["H", "4e", 0.3256, 0.6399, 0.5254], ["H", "4e", 0.3357, 0.5555, 0.4032], ["Se", "4e", 0.2654, 0.6338, 0.09], ["O", "4e", 0.031, 0.6771, 0.1166], ["O", "4e", 0.0327, 0.1115, 0.834], ["O", "4e", 0.1664, 0.1089, 0.1654], ["O", "4e", 0.2239, 0.5628, 0.9367], ["O", "4e", 0.2951, 0.5646, 0.4974], ["O", "4e", 0.3947, 0.5576, 0.231], ["O", "4e", 0.4247, 0.7368, 0.0813]], "relaxed_in": "r²SCAN", "starting_structure": "a calculated one from the Materials Project"}, "values": {"gap_slope_with_pressure_meV_per_GPa": -124, "gap_slope_with_log_volume_eV": 3.25, "least_direct_gap_slope_with_log_volume_eV": 3.25, "hydrostatic_bulk_modulus_GPa": 26.3}, "ground_state": {"method": "r²SCAN", "program": "dft", "energy_above_hull_meV_per_atom": 0, "band_gap_eV": 4.5, "band_gap_with_spin_orbit_eV": 4.36, "magnetic_order": "none"}, "notes_on_the_results": {"notes": ["With 2% less and more volume (steps of 0.02 in ln V), and the shape and atoms relaxed, the pressure changes by +0.56 and −0.49 GPa, which is a bulk modulus of 26.3 GPa. Each 1% of volume changes a by 0.47%, b by 0.29% and c by 0.18%, and the angles too.", "The r²SCAN gap changes by −67 meV when squeezed and by +63 meV when stretched, so dE/d ln V is 3.25 eV and dE/dP is −123.5 meV per GPa.", "The gap stays direct, so the least direct gap has nearly the same slope.", "The remaining notes are on the crystal's structure and ground state.", "The ground state's band edges weren't searched for again with spin–orbit coupling, so its gap with that may be too wide."]}, "run_times": {"this_property": ["r²SCAN relaxation in a fixed cell, 9 runs (62 atoms, 63 k-points): from 36 s (4 steps) to 2.5 min (6 steps) on 16 vCPUs, summing to 13 min.", "r²SCAN single point with band energies, 3 runs (62 atoms, 12 k-points): from 14 s (bands at 34 k-points) to 22 s (bands at 41 k-points) on 16 vCPUs (AMD EPYC), summing to 52 s.", "Together these used 3.8 vCPU-hours."]}}